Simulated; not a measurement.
{"formula": "Ca3Pd8Ga", "space_group": "R3m", "property": "relaxed structure and formation energy", "method": {"name": "r²SCAN", "program": "dft", "known_error": "On alloys and other crystals with few anions or none in our tests, it missed measured formation enthalpies by 0.05 eV per atom and volumes by 1.5% on average. Its competing phases and elements may have used any of our builds. Put on one zero, their energies agreed within 0.13 meV per atom in nine of ten, but about one magnetic run in fifty ended in another state."}, "notes": ["The hull is built from a list of measured and predicted phases of these elements, in the same method. Most of those were relaxed by a learned potential and then loosely by DFT, which in a few left the potential's cell as it was.", "In our tests the cohesive energies of 22 transition metals missed by 0.4 eV per atom on average, and a compound carries its elements' errors in proportion.", "The states at the Fermi level are averaged over about 0.1 eV.", "A label such as Ca1 counts that element's sites, in the structure's order.", "The formation energy is relative to fcc Ca, fcc Pd (ferromagnetic in r²SCAN, unlike the real metal; the moments lower that metal by about 10 meV per Pd atom) and α-Ga.", "Our list of phases has no other structure of this formula, so none was compared."], "caution": "Some of these results are doubtful; see the notes after them.", "values": {"formation_energy_eV_per_atom": -0.599, "energy_above_hull_meV_per_atom": 99, "cohesive_energy_eV_per_atom": 4.09, "band_gap_eV": 0.0, "states_at_fermi_level_per_eV_per_atom": 0.4, "unenhanced_sommerfeld_coefficient_mJ_per_K2_per_mol_of_atoms": 0.95, "density_g_per_cm3": 7.84, "volume_Å3_per_atom": 18.37, "magnetic_order": "none", "dimensions_of_bonding": 3, "is_polar": true, "nearest_neighbours_Å": {"Pd–Pd": 2.66, "Pd–Ga": 2.68, "Ca–Pd": 2.99}, "neighbours": {"Ca1": "12 Pd (3 at 3.02, 3 at 3.15 and 6 at 3.22 Å), 3 Ga at 3.15 Å and 1 Ca at 3.43 Å", "Ca2": "12 Pd (3 at 3.14, 3 at 3.16 and 6 at 3.18 Å) and 4 Ca at 3.43 Å", "Ca3": "12 Pd (6 at 2.99, 3 at 3.25 and 3 at 3.49 Å), 3 Ca at 3.43 Å and 1 Ga at 3.44 Å", "Pd1": "6 Pd (3 at 2.66 and 3 at 2.69 Å), 3 Ga at 3.11 Å and 3 Ca at 3.15 Å [distorted icosahedron]", "Pd2": "6 Pd (3 at 2.69 and 3 at 2.70 Å) and 6 Ca (3 at 3.16 and 3 at 3.25 Å) [icosahedron]", "Pd3": "1 Ga at 2.68 Å, 6 Pd (3 at 2.69 and 3 at 2.70 Å) and 5 Ca (2 at 3.18, 2 at 3.22 and 1 at 3.49 Å) [icosahedron]", "Pd4": "6 Pd (1 at 2.66, 1 at 2.69 and 4 at 2.70 Å), 4 Ca (2 at 2.99, 1 at 3.02 and 1 at 3.14 Å) and 2 Ga at 3.45 Å [distorted icosahedron]", "Ga": "12 Pd (3 at 2.68, 3 at 3.11 and 6 at 3.45 Å) and 4 Ca (3 at 3.15 and 1 at 3.44 Å)"}, "lowest_mixture_of_other_formulas": [{"formula": "CaPd2", "space_group": "Fd-3m", "share_of_atoms": 0.75, "formation_energy_eV_per_atom": -0.716, "structure_is_from": "the Materials Project"}, {"formula": "Pd2Ga", "space_group": "Pnma", "share_of_atoms": 0.25, "formation_energy_eV_per_atom": -0.645, "structure_is_from": "the Materials Project"}], "energy_above_that_mixture_meV_per_atom": 99}, "structure": {"cell": {"a": 5.394, "c": 26.248}, "sites": [["Ca", "3a", 0, 0, 0], ["Ca", "3a", 0, 0, 0.1305], ["Ca", "3a", 0, 0, 0.5189], ["Pd", "3a", 0, 0, 0.3166], ["Pd", "3a", 0, 0, 0.8175], ["Pd", "9b", 0.167, 0.833, 0.4], ["Pd", "9b", 0.1667, 0.8333, 0.9013], ["Ga", "3a", 0, 0, 0.65]], "relaxed_in": "r²SCAN", "before_relaxation": {"source": "a guess, made by putting other elements into a known structure and scaling its cell", "space_group": "R3m", "cell": {"a": 5.415, "c": 26.59}, "sites": [["Ca", "3a", 0, 0, 0], ["Ca", "3a", 0, 0, 0.1278], ["Ca", "3a", 0, 0, 0.5078], ["Pd", "3a", 0, 0, 0.316], ["Pd", "3a", 0, 0, 0.8161], ["Pd", "9b", 0.1669, 0.8331, 0.3997], ["Pd", "9b", 0.1669, 0.8331, 0.8991], ["Ga", "3a", 0, 0, 0.6296]]}}, "notes_on_the_results": {"notes": ["DFT reaches this structure both by itself and after a learned potential has taken the relaxation's first steps. No distortion of lower symmetry was looked for, except any that an order of spins or orbitals brings, so the crystal may be unstable against one.", "The crystal's relaxation moved far from the starting structure.", "No lower state came from starting with parallel spins."]}, "run_times": {"relaxation_and_ground_state": ["The learned potential PET-MAD, first guess at the structure, which DFT may not use (12 atoms): 11 s on 4 vCPUs (AMD EPYC).", "r²SCAN single point, 6 runs (12 atoms): from 23 s (49 k-points, spin-polarised) to 71 s (500 k-points) on 4 vCPUs (Intel Xeon), summing to 3.9 min.", "r²SCAN relaxation (12 atoms, 196 k-points, 5 steps): 22 s on 16 vCPUs (Intel Xeon).", "r²SCAN relaxation (12 atoms, 64 k-points, 6 steps): 28 s on 4 vCPUs (Intel Xeon).", "r²SCAN single point with band energies (12 atoms, 242 k-points, bands at 98 k-points): 25 s on 16 vCPUs (Intel Xeon).", "Together these used 31 vCPU-minutes."]}}